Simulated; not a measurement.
{"formula": "YBiSe3", "space_group": "P2_1/m", "property": "point defect", "of": {"defect": "Pm on Bi's site"}, "method": {"name": "r²SCAN+rVV10 supercell at one k-point, searched from several starting structures in PBEsol, corrected for its size, and set against HSE06's band edges, with the 4f electrons of Pm held in the core, as many as Pm³⁺ has", "program": "VASP 6.6.1, with our DFT code for the band edges and the permittivity, and pydefect 0.10.1 for the correction", "known_error": "This sort of defect wasn't checked systematically, but donors' levels deeper than 0.1 eV were 0.4 eV from measured ones on average, and anion vacancies' 0.6 eV; any level at which the 4f shell of Pm gains or loses an electron is missing, and so is any charge that needs one; formation energies were 0.5 eV off for Schottky and Frenkel pairs, nearly all in halides, and a like calculation of neutral oxygen vacancies was 0.8 eV off."}, "notes": ["Charges from +2 to −2 were calculated, in a supercell of 50 atoms whose images lie 10.9 Å apart. There, at one mean-value k-point, away from Γ, VASP relaxed 17 defect structures with PBEsol, and then, with r²SCAN+rVV10, the best at each charge that the defect held. A relaxation stops, often at its first step in the second functional, once it is predicted to gain under 4 meV more in the first or 8 meV in the second, and that gain is counted. One that runs out of steps may have up to 50 meV left. The size correction (after Kumagai and Oba) uses a static permittivity of 12 to 38 by axis.", "The 4f electrons of Pm are held in the core, so any band edge, level or trapping that they would bring is left out.", "An electron that might trap itself beside it wasn't sought. Only the nearest neighbours are listed, so longer bonds may be left out.", "The remaining notes are on the crystal's structure and ground state.", "Without spin–orbit coupling, the gap in r²SCAN+rVV10 of a compound of Pb, Bi or Po can be far wider than the real one, as it is in PbTe and Bi₂Te₃.", "With spin–orbit coupling a gap in r²SCAN+rVV10 is usually too narrow, so it needn't be nearer the real one than the gap without."], "caution": "Some of these results are doubtful; see the notes after them.", "structure": {"cell": {"a": 7.117, "b": 4.118, "c": 10.389, "beta": 100.81}, "sites": [["Y", "2e", 0.235, 0.25, 0.4784], ["Bi", "2e", 0.3505, 0.25, 0.8555], ["Se", "2e", 0.5559, 0.25, 0.3531], ["Se", "2e", 0.748, 0.25, -0.0154], ["Se", "2e", 0.9761, 0.25, 0.6638]], "relaxed_in": "r²SCAN+rVV10", "starting_structure": "a calculated one from the Alexandria database"}, "values": {"host_band_gap_eV": 1.92, "stable_charges": [0], "transition_levels": [], "formation_energy_with_fermi_level_at_valence_band_top_eV": {"+2": 0.51, "0": 0.12}, "formation_energy_with_fermi_level_in_mid_gap_eV": 0.12, "growth_for_these_energies": {"favours_the_defect": "most", "chemical_potentials_from_elements_at_0_K_eV": {"Pm": -4.48, "Bi": 0.0}, "in_equilibrium_with": ["the phases into which the crystal would decompose, in its place", "solid Bi₂Se₃ from the Materials Project", "solid Pm₂Se₃ from the Materials Project"]}}, "ground_state": {"method": "r²SCAN+rVV10", "program": "our DFT code", "energy_above_hull_meV_per_atom": 36, "magnetic_order": "none"}, "notes_on_the_results": {"notes": ["Aligned by the mean electrostatic potential, HSE06's valence-band top lies 0.17 eV below r²SCAN+rVV10's, and its conduction-band bottom 0.11 eV above r²SCAN+rVV10's, whose gap is 1.64 eV with the supercell's settings. These values leave out spin–orbit coupling, which narrows the ground state's gap by 0.78 eV. Unless it is said below, a deep level stays put while those edges move, so its depth changes by that edge's shift.", "The defect is neutral at every Fermi level, with no level in the gap. No positive state was found to be stable in the gap (though the crossing (+2/0) lies only 0.20 eV inside the valence band).", "At a charge of 0, it has 6 Se at 2.87 to 3.05 Å, where Bi had 6 Se at 2.82 to 3.15 Å.", "At a charge of +2 it or the atoms near it can rearrange, but the best such structure that was found misses being stable by 0.39 eV where it comes nearest: it has 6 Se at 2.86 to 3.04 Å, where Bi had 6 Se at 2.82 to 3.15 Å, and lies 0.6 Å off the site, and 2 Se atoms have moved 0.9 Å off their sites, and two Se have formed a bond of 2.39 Å.", "These energies put the crystal 36 meV per atom above its competing phases of other formulas, so it is taken as level with them, which narrows the chemical potentials' range or fixes them."]}, "run_times": {"this_property": ["Our DFT code, r²SCAN single point, 2 runs (10 atoms): 10 s (36 k-points) and 18 s (144 k-points) on 4 vCPUs (AMD EPYC).", "Our DFT code, r²SCAN single point with band energies (10 atoms, 36 k-points, bands at 89 k-points): 8 s on 16 vCPUs (AMD EPYC).", "Our DFT code, r²SCAN single point with band energies, 2 runs (10 atoms, 36 k-points): 14 s (bands at 19 k-points) and 16 s (bands at 41 k-points) on 4 vCPUs (AMD EPYC).", "Our DFT code, HSE06 single point with band energies (10 atoms, 36 k-points, bands at 5 k-points): 2.4 min on 16 vCPUs (AMD EPYC).", "Our DFT code, r²SCAN single point with band energies (10 atoms, 72 k-points, bands at 4 k-points): 16 s on 4 vCPUs (AMD EPYC).", "Our DFT code, r²SCAN DFPT Γ-point phonons, permittivity and Born charges with their ground state (10 atoms, 48 k-points, further k-points of its own for the field's response): 1.7 min on 16 vCPUs (AMD EPYC).", "pydefect, finite-size charge corrections, 17 runs: 2 to 4 s each on 4 vCPUs, summing to 49 s.", "Its runs, timed or not, include those on the perfect crystal, and any on an element, but not those behind its hull of competing phases."]}}